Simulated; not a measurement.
{"formula": "Ta2RhSe6", "space_group": "C2/m", "property": "Bader charges", "method": {"name": "r²SCAN+rVV10, with Bader's analysis of the density", "program": "our DFT code", "known_error": "In our tests on over 100 crystals, our DFT code's and VASP's mean charges of an element differed by 0.01 e in the median, and by about 0.3 e at most, in perchlorates, where our DFT code's match a calculation with all the electrons."}, "notes": ["Sites are numbered by element in the order of the structure's list, and are given only where an element's atoms differ by 0.05 e or more.", "A Bader charge is not an oxidation state: in a salt it's usually smaller, and in an alloy it also counts how the atoms share the space.", "Our own script averages the atoms' charges, and gives any maximum of the density on a bond between two like atoms of a non-metal or metalloid to those atoms.", "Electrons between the atoms, as in an electride, count as an atom's unless the density has a maximum there.", "The values leave out spin–orbit coupling."], "values": {"mean_charges_e": {"Rh": 0.11, "Ta": 1.79, "Se": -0.62}, "charges_of_unlike_sites_e": {"Se1": -0.57, "Se2": -0.58, "Se3": -0.7}, "mean_basin_volumes_Å3": {"Rh": 18.2, "Ta": 12.9, "Se": 25.6}}, "structure": {"cell": {"a": 12.732, "b": 3.323, "c": 10.483, "beta": 117.08}, "sites": [["Rh", "2a", 0, 0, 0], ["Ta", "4i", 0.3226, 0, 0.7116], ["Se", "4i", 0.0049, 0, 0.2356], ["Se", "4i", 0.2144, 0, 0.1232], ["Se", "4i", 0.3391, 0, 0.4603]], "relaxed_in": "r²SCAN+rVV10", "starting_structure": "a calculated one from the Alexandria database"}, "ground_state": {"method": "r²SCAN+rVV10", "program": "our DFT code", "energy_above_hull_meV_per_atom": 80, "magnetic_order": "none"}, "run_times": {"this_property": ["Our DFT code, r²SCAN+rVV10 single point with Bader charges (9 atoms, 432 k-points): 11 s on 16 vCPUs (AMD EPYC)."]}}